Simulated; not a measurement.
{"series": "Ions by the loss of Et from YEt2X, in the gas", "what_changes": "the ligand X", "about": "These values are gathered from the members' own records, and the series may have further members that aren't given here. A pair of members is compared in the methods that have both. The methods disagree on it if two put it in opposite orders, each by more than any stated margin, and it's otherwise too close to tell if one is within that margin. Signs are counted likewise. A percentage is null where the mean size is within the margin. Agreement between methods doesn't show that they're right.", "quantities": [{"quantity": "the threshold at 0 K of dissociative attachment, with the electron on what is lost, in eV", "methods_and_checks": ["A threshold is the least energy that an electron has to bring for the parts at rest, with no barrier or resonance calculated, and a negative one means that the step gives out energy. Single points in PySCF, in a triple-zeta basis with diffuse functions (quadruple zeta for CCSD(T)), on ωB97X-D3(BJ) structures, with a shared spin–orbit shift and, unless the value is vertical, zero-point energy. A member may never have been made. Each ion has the lowest form that any start reached. Other isomers weren't searched for, and may lie lower. Thresholds of attachment aren't checked against measurements."], "members": [{"member": "e⁻ + YHEt2 → YHEt + C2H5⁻ (X = H)", "note": "YHEt2 has 2 further Y–C contacts at a bonding distance (2.70 Å) and 2 further Y–H contacts at a bonding distance (2.35, 2.36 Å).", "ωB97M-V": 3.15, "PBE0-D3(BJ)": 3.1, "r²SCAN-D4": 3.08, "B2GP-PLYP-D3(BJ)": 3.12, "CCSD(T)": 3.11}, {"member": "e⁻ + YEt2(NH2) → YEt(NH2) + C2H5⁻ (X = NH2, amido)", "note": "YEt2(NH2) has 2 further Y–C contacts at a bonding distance (2.71 Å) and 2 further Y–H contacts at a bonding distance (2.39 Å).", "ωB97M-V": 3.05, "PBE0-D3(BJ)": 2.98, "r²SCAN-D4": 2.98, "B2GP-PLYP-D3(BJ)": 3.01, "CCSD(T)": 2.99}, {"member": "e⁻ + YEt2(OH) → YEt(OH) + C2H5⁻ (X = OH, hydroxo)", "note": "YEt2(OH) has 2 further Y–C contacts at a bonding distance (2.73 Å) and 2 further Y–H contacts at a bonding distance (2.36 Å).", "ωB97M-V": 3.01, "PBE0-D3(BJ)": 2.95, "r²SCAN-D4": 2.93, "B2GP-PLYP-D3(BJ)": 2.96, "CCSD(T)": 2.95}], "agreement": {"margin": 0.05, "all methods": {"on_each_member's_sign": {"agree": 3, "disagree": 0}, "on_each_pair's_order": {"agree": 2, "disagree": 0, "too_close_to_tell": 1}}, "PBE0-D3(BJ) against ωB97M-V": {"on_each_member's_sign": {"agree": 3, "disagree": 0}, "on_each_pair's_order": {"agree": 2, "disagree": 0, "too_close_to_tell": 1}, "mean_difference": -0.06, "mean_absolute_difference_as_percent_of_the_mean_size": 2.0, "mean_absolute_difference_in_changes_between_members_as_percent_of_their_mean_size": 14.3}, "r²SCAN-D4 against ωB97M-V": {"on_each_member's_sign": {"agree": 3, "disagree": 0}, "on_each_pair's_order": {"agree": 2, "disagree": 0, "too_close_to_tell": 1}, "mean_difference": -0.0733, "mean_absolute_difference_as_percent_of_the_mean_size": 2.4, "mean_absolute_difference_in_changes_between_members_as_percent_of_their_mean_size": 7.1}, "B2GP-PLYP-D3(BJ) against ωB97M-V": {"on_each_member's_sign": {"agree": 3, "disagree": 0}, "on_each_pair's_order": {"agree": 2, "disagree": 0, "too_close_to_tell": 1}, "mean_difference": -0.04, "mean_absolute_difference_as_percent_of_the_mean_size": 1.3, "mean_absolute_difference_in_changes_between_members_as_percent_of_their_mean_size": 14.3}, "CCSD(T) against ωB97M-V": {"on_each_member's_sign": {"agree": 3, "disagree": 0}, "on_each_pair's_order": {"agree": 2, "disagree": 0, "too_close_to_tell": 1}, "mean_difference": -0.0533, "mean_absolute_difference_as_percent_of_the_mean_size": 1.7, "mean_absolute_difference_in_changes_between_members_as_percent_of_their_mean_size": 14.3}}}, {"quantity": "the threshold at 0 K of dissociative ionisation, in eV", "methods_and_checks": ["A threshold is the least energy that an electron has to bring for the parts at rest, with no barrier or resonance calculated, and a negative one means that the step gives out energy. Single points in PySCF, in a triple-zeta basis with diffuse functions (quadruple zeta for CCSD(T)), on ωB97X-D3(BJ) structures, with a shared spin–orbit shift and, unless the value is vertical, zero-point energy. A member may never have been made. Each ion has the lowest form that any start reached. Other isomers weren't searched for, and may lie lower. The check that follows covers only the members that are marked as within it. On 16 measured thresholds of dissociative ionisation (of halomethanes, three hydrides and three carbonyls), ωB97M-V is off by a mean of 0.25 eV (2.1%), which passes the limit of 3% that was set beforehand, as do its trends."], "members": [{"member": "e⁻ + YHEt2 → YHEt⁺ (rearranged) + C2H5 + 2 e⁻ (X = H)", "note": "YHEt2 has 2 further Y–C contacts at a bonding distance (2.70 Å) and 2 further Y–H contacts at a bonding distance (2.35, 2.36 Å). YHEt⁺ has 1 new Y–C contact at a bonding distance (2.47 Å) and 2 new Y–H contacts at a bonding distance (2.48, 2.49 Å). So this value isn't comparable with an intact ion's.", "ωB97M-V": 8.36, "PBE0-D3(BJ)": 8.25, "r²SCAN-D4": 8.14, "B2GP-PLYP-D3(BJ)": 8.34, "CCSD(T)": 8.42}, {"member": "e⁻ + YEt2(NH2) → YEt(NH2)⁺ (rearranged) + C2H5 + 2 e⁻ (X = NH2, amido)", "note": "YEt2(NH2) has 2 further Y–C contacts at a bonding distance (2.71 Å) and 2 further Y–H contacts at a bonding distance (2.39 Å). YEt(NH2)⁺ has 1 new Y–C contact at a bonding distance (2.63 Å) and 1 new Y–H contact at a bonding distance (2.26 Å). So this value isn't comparable with an intact ion's.", "ωB97M-V": 7.98, "PBE0-D3(BJ)": 7.83, "r²SCAN-D4": 7.71, "B2GP-PLYP-D3(BJ)": 7.95, "CCSD(T)": 8.07}, {"member": "e⁻ + YEt2(OH) → YEt(OH)⁺ (rearranged) + C2H5 + 2 e⁻ (X = OH, hydroxo)", "note": "YEt2(OH) has 2 further Y–C contacts at a bonding distance (2.73 Å) and 2 further Y–H contacts at a bonding distance (2.36 Å). YEt(OH)⁺ has 1 new Y–C contact at a bonding distance (2.63 Å) and 1 new Y–H contact at a bonding distance (2.24 Å). So this value isn't comparable with an intact ion's.", "ωB97M-V": 8.02, "PBE0-D3(BJ)": 7.88, "r²SCAN-D4": 7.76, "B2GP-PLYP-D3(BJ)": 8.0, "CCSD(T)": 8.1}], "agreement": {"margin": 0.05, "all methods": {"on_each_member's_sign": {"agree": 3, "disagree": 0}, "on_each_pair's_order": {"agree": 2, "disagree": 0, "too_close_to_tell": 1}}, "PBE0-D3(BJ) against ωB97M-V": {"on_each_member's_sign": {"agree": 3, "disagree": 0}, "on_each_pair's_order": {"agree": 2, "disagree": 0, "too_close_to_tell": 1}, "mean_difference": -0.133, "mean_absolute_difference_as_percent_of_the_mean_size": 1.6, "mean_absolute_difference_in_changes_between_members_as_percent_of_their_mean_size": 10.5}, "r²SCAN-D4 against ωB97M-V": {"on_each_member's_sign": {"agree": 3, "disagree": 0}, "on_each_pair's_order": {"agree": 2, "disagree": 0, "too_close_to_tell": 1}, "mean_difference": -0.25, "mean_absolute_difference_as_percent_of_the_mean_size": 3.1, "mean_absolute_difference_in_changes_between_members_as_percent_of_their_mean_size": 13.2}, "B2GP-PLYP-D3(BJ) against ωB97M-V": {"on_each_member's_sign": {"agree": 3, "disagree": 0}, "on_each_pair's_order": {"agree": 2, "disagree": 0, "too_close_to_tell": 1}, "mean_difference": -0.0233, "mean_absolute_difference_as_percent_of_the_mean_size": 0.3, "mean_absolute_difference_in_changes_between_members_as_percent_of_their_mean_size": 2.6}, "CCSD(T) against ωB97M-V": {"on_each_member's_sign": {"agree": 3, "disagree": 0}, "on_each_pair's_order": {"agree": 2, "disagree": 0, "too_close_to_tell": 1}, "mean_difference": 0.0767, "mean_absolute_difference_as_percent_of_the_mean_size": 0.9, "mean_absolute_difference_in_changes_between_members_as_percent_of_their_mean_size": 7.9}}}, {"quantity": "the threshold at 0 K of dissociative attachment, with the electron on what remains, in eV", "methods_and_checks": ["A threshold is the least energy that an electron has to bring for the parts at rest, with no barrier or resonance calculated, and a negative one means that the step gives out energy. Single points in PySCF, in a triple-zeta basis with diffuse functions (quadruple zeta for CCSD(T)), on ωB97X-D3(BJ) structures, with a shared spin–orbit shift and, unless the value is vertical, zero-point energy. A member may never have been made. Each ion has the lowest form that any start reached. Other isomers weren't searched for, and may lie lower. Thresholds of attachment aren't checked against measurements."], "members": [{"member": "e⁻ + YHEt2 → YHEt⁻ + C2H5 (X = H)", "note": "YHEt2 has 2 further Y–C contacts at a bonding distance (2.70 Å) and 2 further Y–H contacts at a bonding distance (2.35, 2.36 Å).", "ωB97M-V": 2.04, "PBE0-D3(BJ)": 1.93, "r²SCAN-D4": 1.94, "B2GP-PLYP-D3(BJ)": 1.91, "CCSD(T)": 1.77}, {"member": "e⁻ + YEt2(NH2) → YEt(NH2)⁻ + C2H5 (X = NH2, amido)", "note": "YEt2(NH2) has 2 further Y–C contacts at a bonding distance (2.71 Å) and 2 further Y–H contacts at a bonding distance (2.39 Å).", "ωB97M-V": 1.98, "PBE0-D3(BJ)": 1.86, "r²SCAN-D4": 1.89, "B2GP-PLYP-D3(BJ)": 1.85, "CCSD(T)": 1.74}, {"member": "e⁻ + YEt2(OH) → YEt(OH)⁻ + C2H5 (X = OH, hydroxo)", "note": "YEt2(OH) has 2 further Y–C contacts at a bonding distance (2.73 Å) and 2 further Y–H contacts at a bonding distance (2.36 Å).", "ωB97M-V": 1.92, "PBE0-D3(BJ)": 1.81, "r²SCAN-D4": 1.83, "B2GP-PLYP-D3(BJ)": 1.79, "CCSD(T)": 1.68}], "agreement": {"margin": 0.05, "all methods": {"on_each_member's_sign": {"agree": 3, "disagree": 0}, "on_each_pair's_order": {"agree": 1, "disagree": 0, "too_close_to_tell": 2}}, "PBE0-D3(BJ) against ωB97M-V": {"on_each_member's_sign": {"agree": 3, "disagree": 0}, "on_each_pair's_order": {"agree": 2, "disagree": 0, "too_close_to_tell": 1}, "mean_difference": -0.113, "mean_absolute_difference_as_percent_of_the_mean_size": 5.7, "mean_absolute_difference_in_changes_between_members_as_percent_of_their_mean_size": 8.3}, "r²SCAN-D4 against ωB97M-V": {"on_each_member's_sign": {"agree": 3, "disagree": 0}, "on_each_pair's_order": {"agree": 2, "disagree": 0, "too_close_to_tell": 1}, "mean_difference": -0.0933, "mean_absolute_difference_as_percent_of_the_mean_size": 4.7, "mean_absolute_difference_in_changes_between_members_as_percent_of_their_mean_size": 8.3}, "B2GP-PLYP-D3(BJ) against ωB97M-V": {"on_each_member's_sign": {"agree": 3, "disagree": 0}, "on_each_pair's_order": {"agree": 3, "disagree": 0}, "mean_difference": -0.13, "mean_absolute_difference_as_percent_of_the_mean_size": 6.6, "mean_absolute_difference_in_changes_between_members_as_percent_of_their_mean_size": 0.0}, "CCSD(T) against ωB97M-V": {"on_each_member's_sign": {"agree": 3, "disagree": 0}, "on_each_pair's_order": {"agree": 2, "disagree": 0, "too_close_to_tell": 1}, "mean_difference": -0.25, "mean_absolute_difference_as_percent_of_the_mean_size": 12.6, "mean_absolute_difference_in_changes_between_members_as_percent_of_their_mean_size": 25.0}}}]}